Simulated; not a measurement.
{"formula": "SrHI3O9", "space_group": "P2_1/c", "property": "relaxed structure and ground state", "method": {"name": "PBE+D3", "program": "dft", "in_general": "The crystal is relaxed with density functional theory in a plane-wave PAW code, using PBE+D3, with spin. That is PBE, a GGA functional, with the D3(BJ) correction for dispersion forces. DFT starts from a learned potential's guess (PET-MAD or PET-OMat) where that lies near the starting structure, and from the starting structure too where the guess goes far. A few collinear magnetic orders are tried wherever a moment survives, and the relaxation keeps the starting symmetry unless such an order lowers it. All this is at 0 K, for perfectly ordered crystals, without zero-point energy, spin–orbit coupling or a Hubbard U."}, "structure": {"cell": {"a": 7.101, "b": 16.048, "c": 7.374, "beta": 93.25}, "sites": [["Sr", "4e", 0.2384, 0.0436, 0.3774], ["H", "4e", 0.0517, 0.631, 0.8123], ["I", "4e", 0.1479, 0.2304, 0.0332], ["I", "4e", 0.2686, 0.5253, 0.3816], ["I", "4e", 0.3829, 0.6866, 0.8625], ["O", "4e", 0.1171, 0.5162, 0.1735], ["O", "4e", 0.1345, 0.1851, 0.2649], ["O", "4e", 0.1515, 0.1617, 0.6198], ["O", "4e", 0.1732, 0.0567, 0.0212], ["O", "4e", 0.1765, 0.6116, 0.7659], ["O", "4e", 0.2219, 0.7425, 0.4693], ["O", "4e", 0.4087, 0.2194, 0.0154], ["O", "4e", 0.4477, 0.6149, 0.0466], ["O", "4e", 0.4821, 0.0259, 0.8048]], "relaxed_in": "PBE+D3", "starting_structure": "a calculated one from the Open Quantum Materials Database", "before_relaxation": {"space_group": "P2_1/c", "cell": {"a": 6.987, "b": 15.782, "c": 7.273, "beta": 93.35}, "sites": [["Sr", "4e", 0.2431, 0.0421, 0.3818], ["H", "4e", 0.044, 0.6308, 0.8079], ["I", "4e", 0.1469, 0.2299, 0.0326], ["I", "4e", 0.2676, 0.5269, 0.3857], ["I", "4e", 0.3812, 0.6879, 0.8569], ["O", "4e", 0.1152, 0.5178, 0.1747], ["O", "4e", 0.1366, 0.1853, 0.27], ["O", "4e", 0.1562, 0.1611, 0.6247], ["O", "4e", 0.1704, 0.0576, 0.0233], ["O", "4e", 0.1725, 0.6124, 0.7589], ["O", "4e", 0.215, 0.7399, 0.4627], ["O", "4e", 0.4126, 0.218, 0.0163], ["O", "4e", 0.4408, 0.6156, 0.046], ["O", "4e", 0.4823, 0.0265, 0.8063]]}}, "values": {"volume_Å3_per_atom": 14.98, "density_g_per_cm3": 4.86, "formation_energy_eV_per_atom": -0.917, "band_gap_eV": 3.1, "least_direct_gap_eV": 3.1, "magnetic_order": "none"}, "notes_on_the_results": {"notes": ["Relaxed SrHI₃O₉: space group P2_1/c, 56 atoms in the primitive cell, 14.98 Å³ per atom, 4.86 g/cm³", "Neighbours: Sr has 9 O (8 at 2.51 to 2.70 and 1 at 3.17 Å) [1 more O at 3.52 Å]. H has 1 O at 1.02 Å, and faces 1 O at 1.63 Å (O–H···O 178°). I1 and I3 have 4 O (3 at 1.82 to 2.00 and 1 at 2.26 to 2.40 Å). I2 has 3 O (2 at 1.83 and 1 at 1.84 Å) [IO₃ trigonal pyramid]. O1 has 1 I at 1.83 Å and 2 Sr at 2.57 and 2.58 Å. O2 has 2 I at 1.86 and 2.40 Å and 1 Sr at 2.51 Å. O3 has 1 H at 1.63 Å on another atom, 1 I at 1.84 Å and 1 Sr at 2.70 Å. O4 and O9 have 1 I at 1.83 to 1.84 Å and 1 Sr at 2.65 to 2.70 Å. O5 has 1 H at 1.02 Å, 1 I at 2.00 Å and 1 Sr at 2.65 Å. O6 has 1 I at 1.82 Å. O7 has 2 I at 1.87 and 2.26 Å (122° apart). O8 has 1 I at 1.82 Å and 2 Sr at 2.54 and 3.17 Å.", "Formation energy: −0.917 eV per atom, from fcc Sr (space group Fm-3m), H₂ molecules, solid I₂ (space group Cmce) and O₂ molecules.", "Magnetism: no moments survive from a start with parallel spins.", "Band gap (PBE+D3): 3.10 eV, direct, at the zone-boundary point k = (0.5, 0, 0). Here k is in the reciprocal axes of the conventional cell."]}, "run_times": {"this_calculation": ["The learned potential PET-MAD, first guess at the structure, which DFT may not use (56 atoms): 27 s on 4 vCPUs (AMD EPYC).", "PBE+D3 single point, 2 runs (56 atoms): 40 s (12 k-points, spin-polarised) and 42 s (48 k-points) on 16 vCPUs (Intel Xeon).", "PBE+D3 relaxation (56 atoms, 12 k-points, 10 steps): 23 s on 16 vCPUs (AMD EPYC).", "PBE+D3 single point with band energies, 2 runs (56 atoms, 12 k-points): 33 s (bands at 47 k-points) and 36 s (bands at 15 k-points) on 16 vCPUs (AMD EPYC).", "s-dftd3, D3 dispersion energies at several volumes (56 atoms): 2 s on 4 vCPUs (AMD EPYC).", "Together these used 48 vCPU-minutes."]}}